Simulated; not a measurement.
{"material": "amorphous Hf₇₄Al₁₈La₈ oxynitride with 25% N", "nominal_atomic_percent": {"Al": 6.76, "Hf": 27.8, "La": 3.01, "N": 15.61, "O": 46.83}, "how_its_cells_were_made": "The learned potential PET-MAD-S 1.6 cooled 6 melts of about 101 atoms (starting temperature 4400 to 4500 K) at 97 to 99 K/ps, with its pressure corrected to DFT's, to 45% of their starting temperature, and then to 300 K in a few ps. VASP, in r²SCAN+rVV10 without spin, then relaxed each glass's atoms and volume at 0 K. Springs kept the hot anions from pairing. So fast a quench leaves more disorder than a real glass has, and the composition may really crystallise or unmix.", "cell": "Number 3 of 6. One cell's values scatter about the glass's.", "atoms_in_the_cell": {"Al": 7, "Hf": 28, "La": 3, "N": 16, "O": 47}, "structure": {"method": "A learned potential's quench, last relaxed in r²SCAN+rVV10 by our DFT code.", "cubic_cell_side_angstrom": 10.904, "positions_angstrom": {"Al": [[5.85, 1.02, 0.77], [0.12, 7.9, 5.39], [3.56, 6.51, 7.64], [4.22, 5.82, 2.24], [2.13, 10.49, 6.09], [4.97, 8.68, 0.02], [7.25, 1.59, 3.67]], "Hf": [[7.23, 3.73, 6.64], [9.73, 6.06, 10.61], [2.17, 1.77, 4.21], [5.27, 3.28, 9.47], [8.76, 6.01, 4.44], [10.17, 3.29, 2.18], [0.61, 0.42, 1.59], [2.42, 3.0, 7.05], [5.41, 1.18, 6.68], [6.66, 6.42, 9.39], [4.86, 3.75, 4.33], [8.53, 2.09, 10.7], [10.44, 3.31, 5.5], [10.59, 8.27, 2.28], [10.87, 1.2, 7.82], [0.71, 5.82, 7.58], [5.14, 9.25, 7.62], [6.79, 7.4, 1.93], [0.3, 9.26, 10.03], [0.38, 3.35, 9.98], [5.53, 6.8, 5.03], [8.29, 9.51, 0.29], [1.87, 5.48, 3.84], [10.13, 0.06, 4.98], [8.65, 8.17, 7.64], [7.65, 9.18, 4.49], [3.26, 3.12, 1.29], [7.0, 4.2, 1.63]], "La": [[3.26, 0.26, 9.47], [4.29, 9.94, 2.93], [2.64, 6.4, 10.54]], "N": [[9.6, 1.59, 6.2], [4.63, 7.37, 1.3], [9.42, 4.08, 0.45], [1.37, 1.28, 6.18], [0.52, 5.3, 9.59], [6.44, 2.42, 5.11], [6.63, 2.82, 0.08], [7.16, 5.8, 3.22], [9.63, 7.9, 4.1], [9.8, 2.16, 9.23], [8.93, 4.6, 5.92], [8.68, 6.52, 9.0], [3.94, 5.82, 4.08], [10.22, 9.85, 0.77], [5.07, 4.08, 2.18], [5.89, 8.33, 3.74]], "O": [[10.35, 7.33, 6.97], [7.43, 0.35, 0.11], [6.54, 4.59, 8.51], [5.54, 0.05, 8.49], [10.45, 4.75, 3.58], [8.33, 0.2, 4.01], [3.64, 4.14, 10.4], [0.74, 9.5, 5.68], [0.27, 10.16, 3.15], [8.2, 2.9, 2.81], [4.37, 7.56, 6.49], [2.52, 1.12, 2.23], [6.93, 5.77, 0.4], [0.81, 10.4, 8.43], [2.59, 5.21, 1.73], [7.76, 9.2, 2.26], [9.01, 7.31, 1.21], [4.1, 2.3, 8.08], [3.48, 10.39, 7.14], [2.75, 4.98, 7.28], [6.66, 2.21, 7.85], [6.06, 10.22, 5.92], [6.68, 8.05, 8.1], [2.97, 10.8, 4.55], [4.93, 10.3, 0.68], [2.03, 7.2, 8.26], [0.37, 3.72, 7.33], [1.72, 10.34, 0.16], [5.77, 4.88, 5.85], [0.11, 1.91, 3.67], [8.96, 9.64, 6.14], [7.56, 7.3, 5.69], [6.69, 8.25, 10.74], [0.45, 7.51, 0.1], [1.17, 6.45, 5.47], [1.55, 3.75, 5.12], [1.21, 7.21, 2.91], [1.63, 2.16, 8.87], [3.83, 2.39, 5.55], [3.03, 3.35, 3.33], [4.08, 8.83, 9.43], [4.34, 1.81, 0.09], [9.23, 9.28, 9.27], [5.95, 1.02, 2.57], [1.09, 2.91, 0.97], [9.8, 1.48, 1.26], [4.61, 6.29, 9.01]]}}, "density": {"method": "The volume that VASP's r²SCAN+rVV10 gave after the learned potential's quench.", "known_error": "It was 4% from the measured density (root mean square) in 45 oxide glasses and dense films.", "g_per_cm3": 8.43}, "thermal_conductivity": {"method": "Calculated by the harmonic theory of Allen and Feldman, in r²SCAN+rVV10 without spin, by our plane-wave PAW DFT code. That relaxed the cell's atoms again at its volume, to 0.003 eV/Å, and found its force constants by perturbation theory, at 500 eV and Γ. They were interpolated to 4×4×4 wavevectors, with the long-ranged forces of the Born charges. A mode's diffusivity sums its couplings to the others by the heat flux, and we gave that sum's delta function a Gaussian's standard deviation of 1.2 meV, which is four spacings of the lower half of the modes. The modes have Bose–Einstein statistics, and the structure is frozen at every temperature. Anharmonicity, the long free paths of sound waves, any electrons' heat and a film's interfaces are left out.", "known_error": "It usually reads low, and it failed its check on films. For about 55 bulk oxide glasses at room temperature, it gave a median 0.8 of the measured value, and 0.65 to 1.1 for eight in ten. About a quarter of those were measured as diffusivities, which we multiplied by our own heat capacities. For 19 oxide and nitride films the median was 0.8 too, but that range was 0.5 to 1.6, and it predicted the changes between one laboratory's films no better than assuming none. In–Zn and In–Ga–Zn oxides read 0.45 to 0.75, and no oxide of Hf or Zr could be checked. Other temperatures are nearly unchecked, and the cold values can be much lower still, as Si₃N₄'s was at 100 K.", "at_300_k_w_per_m_k": 0.764, "along_x_y_and_z_at_300_k_w_per_m_k": [0.729, 0.768, 0.794], "by_temperature_w_per_m_k": {"100 K": 0.362, "150 K": 0.503, "200 K": 0.616, "250 K": 0.701, "300 K": 0.764, "400 K": 0.844, "500 K": 0.889, "600 K": 0.917}}, "dielectric_response": {"method": "Perturbation theory in r²SCAN+rVV10 by our DFT code, on a shifted 2×2×2 mesh, with the ions' part from the harmonic modes at Γ. One soft mode can dominate that part in a cell.", "known_error": "These weren't themselves checked against measurements. In 356 oxide cells both constants were a median 2% above those of a method in VASP, whose static constant erred by about 25% against measured oxides. That one was 1.6 to 1.8 times too high for five of nine films with much La or Zr, and only 0.4 to 0.6 of the four highest measured constants, those of Nb₂O₅, SrTa₂O₆, LaLuO₃ and a bismuth borate.", "electronic_dielectric_constant": 4.76, "static_dielectric_constant": 22.0, "mean_born_charges_e": {"Al": 2.89, "Hf": 4.73, "La": 4.36, "N": -3.05, "O": -2.49}}, "run_times": ["r²SCAN+rVV10 relaxation, perturbation theory with a field and Allen–Feldman sums in our DFT code (101 atoms): 871 s on 16 vCPUs (AMD EPYC)."]}